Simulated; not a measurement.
{"formula": "Cu8Au4In", "space_group": "Pmm2", "property": "orbital make-up of the electronic states", "method": {"name": "r²SCAN, with Löwdin's projections of the states", "program": "our DFT code", "known_error": "In our tests on 61 crystals, our DFT code and VASP agreed within 0.05 eV on a centre and 1 point on a share nine times in ten, but another choice of orbitals often changes a share by 10 to 60% of itself, and typically moves a centre by 0.1 eV, or by 0.3 for an early metal's d and 0.7 for a metal's p."}, "notes": ["Our DFT code projects the states on free atoms' orbitals, made orthogonal by Löwdin's method, and our own script averages over energy, so counts and shares are approximate.", "A shell's centre is the mean energy of the middle 80% of its filled states, over all its element's atoms, and its marks are the means around their 10% and 90% points. Its count includes its share of the bonds, so a formally empty shell has one too.", "Energies are from the Fermi level, and states are counted down to −12 eV, or −17 for In 5s and In 5p. A shell may have gaps between its marks, so its centre is a mean and needn't be a level. Weight in a distant band can pull a mark far out, and the centre too.", "Densities of states are of both spins, and are converged to about 5%, except beside narrow peaks and in dips. Those at the Fermi level are averaged over about 0.1 eV, so beside a steep edge they take in its tail.", "These states are calculated without spin–orbit coupling, which would split Au 5d and In 5p."], "caution": "Some of these results are doubtful; see the notes after them.", "structure": {"cell": {"a": 2.809, "b": 4.274, "c": 15.965}, "sites": [["Cu", "1a", 0, 0, 0], ["Cu", "1a", 0, 0, 0.2814], ["Cu", "1b", 0, 0.5, 0.0936], ["Cu", "1b", 0, 0.5, 0.6645], ["Cu", "1c", 0.5, 0, 0.4168], ["Cu", "1c", 0.5, 0, 0.6965], ["Cu", "1d", 0.5, 0.5, 0.2366], ["Cu", "1d", 0.5, 0.5, 0.5253], ["Au", "1a", 0, 0, 0.559], ["Au", "1b", 0, 0.5, 0.3796], ["Au", "1c", 0.5, 0, 0.1405], ["Au", "1d", 0.5, 0.5, 0.9428], ["In", "1a", 0, 0, 0.8346]], "relaxed_in": "r²SCAN", "starting_structure": "a calculated one from the Alexandria database"}, "values": {"filled_shells": {"Cu 3d": {"electrons_per_atom": 9.8, "centre_eV": -2.65, "lower_mark_eV": -4.3, "upper_mark_eV": -1.7}, "Au 5d": {"electrons_per_atom": 9.7, "centre_eV": -5.04, "lower_mark_eV": -6.5, "upper_mark_eV": -2.4}, "In 5s": {"electrons_per_atom": 1.2, "centre_eV": -6.02, "lower_mark_eV": -9.0, "upper_mark_eV": -1.4}, "In 5p": {"electrons_per_atom": 2.4, "centre_eV": -3.55, "lower_mark_eV": -7.4, "upper_mark_eV": -0.5}}, "states_at_the_fermi_level_per_eV_per_atom": 0.32, "mean_states_per_eV_per_atom_in_ranges_from_the_fermi_level": {"−1.5 to 0 eV": 0.35, "−0.3 to 0 eV": 0.3, "0 to 0.3 eV": 0.31, "0 to 1.5 eV": 0.26}, "shares_at_the_fermi_level_percent": {"Cu 3d": 20, "In 5p": 11, "Au 5d": 9, "In 5s": 2, "the rest": 58}, "states_at_the_fermi_level_per_eV_per_atom_of_its_element": {"Cu 3d": 0.1, "Au 5d": 0.097, "In 5s": 0.087, "In 5p": 0.44}}, "ground_state": {"method": "r²SCAN", "program": "our DFT code", "energy_above_hull_meV_per_atom": 93, "magnetic_order": "none"}, "notes_on_the_results": {"notes": ["Within 1.5 eV of the Fermi level the density of states, per eV and atom and averaged over about 0.1 eV, is highest (0.62) at the lower end of that range. Within 1.5 eV of the Fermi level it is lowest (0.23) at +0.90 eV.", "The rest of the states lies in shells that aren't named, such as most elements' outer s, or in no orbital, as between the atoms. At the Fermi level it is so large that the named shells are a poor description. Most metals' empty p shells aren't projected on, so their neighbours' counts and shares take in part of that weight."]}, "run_times": {"this_property": ["Our DFT code, r²SCAN single point with density of states (13 atoms, 312 k-points, 1,725-point k-mesh for the density of states): 3.6 min on 16 vCPUs (Intel Xeon)."]}}